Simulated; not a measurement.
{"formula": "La5Sn2C2", "space_group": "Pbam", "property": "magnetic ground state among collinear orders", "method": {"name": "r²SCAN", "program": "dft", "known_error": "On metals with no moment on V to Ni or in an f shell in our tests, it told rightly whether a magnet has a net moment or is an antiferromagnet in 4 of 7, gave moments to 7 of 18 that have no magnetic order, and made weak magnets' moments several times too large. Its competing phases and elements may have used any of our builds. Put on one zero, their energies agreed within 0.13 meV per atom in nine of ten, but about one magnetic run in fifty ended in another state."}, "notes": ["The moments are spins alone, and a site's is that within a sphere whose radius is about 0.4 of its atom's shortest bond.", "A label such as La1 counts that element's sites, in the structure's order.", "The values with spin–orbit coupling rest on a further run, with no atom moved and the spins started along c. All the others leave it out.", "r²SCAN can give a metal moments that are too large, or that the real one lacks, and can choose the wrong order."], "caution": "Some of these results are doubtful; see the notes after them.", "values": {"magnetic_order": "antiferromagnetic", "kind_of_order_is_decided_in_this_method": true, "net_moment_μB_per_formula_unit": 0.0, "site_moments_μB": {"La1": [0.17, -0.17]}, "with_spin_orbit": {"sizes_of_spin_moments_μB": {"La": {"from": 0.0, "to": 0.17}}}, "without_it_on_the_same_k_points": {"sizes_of_spin_moments_μB": {"La": {"from": 0.0, "to": 0.17}}}, "list_of_orders": [{"order": "the ground state's order (spins opposed in all of the La1–La1 pairs at 4.45 Å and all at 7.94 Å)", "energy_meV_per_magnetic_atom": -13.2}, {"order": "spins opposed in all of the La1–La1 pairs at 4.45 Å and half at 7.94 Å", "energy_meV_per_magnetic_atom": -12.1}, {"order": "spins opposed in all of the La1–La1 pairs at 4.45 Å and none at 7.94 Å", "energy_meV_per_magnetic_atom": -9.4}, {"order": "spins opposed in none of the La1–La1 pairs at 4.45 Å and all at 7.94 Å", "energy_meV_per_magnetic_atom": -6.6}, {"order": "parallel spins", "energy_meV_per_magnetic_atom": 0}]}, "structure": {"cell": {"a": 8.627, "b": 13.323, "c": 4.449}, "sites": [["La", "2a", 0, 0, 0], ["La", "4g", 0.1664, 0.2935, 0], ["La", "4h", 0.162, 0.5579, 0.5], ["Sn", "4h", 0.0519, 0.8256, 0.5], ["C", "4g", 0.0403, 0.4559, 0]], "relaxed_in": "r²SCAN", "starting_structure": "a calculated one from the Open Quantum Materials Database"}, "ground_state": {"method": "r²SCAN", "program": "dft", "energy_above_hull_meV_per_atom": 5}, "notes_on_the_results": {"notes": ["By their coarse meshes of k-points, the list's energies can be several meV off.", "Spins are opposed in all of the La1–La1 pairs at 4.45 Å.", "This is the lowest state found from seven collinear starts. The list's distances and energies, per magnetic atom, are from rougher runs with fewer k-points, on the structure relaxed from parallel spins. With the full k-points, and relaxed only where that promised a gain, this state lies 12.9 meV per magnetic atom below parallel spins. Relaxing this order promised next to no gain, so its structure is the one to which the parallel start relaxed. The list leaves out further states, from −2.4 up. The atoms that count as magnetic here are 1/5 of the La."]}}